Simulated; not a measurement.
{"formula": "Rb2Li2NpTe4", "space_group": "C2/m", "property": "magnetic ordering temperature, exchange couplings and magnons", "method": {"name": "r²SCAN linear response, with a classical Monte Carlo", "program": "The DFT code and UppASD 6.0.2", "known_error": "Our tests had too few crystals with such spins to give its error."}, "notes": ["These values belong to the calculated collinear order, which may well not be the real one, and another order would have others.", "The spins are turned slightly, with all the electrons free to relax, and the energy is mapped on E = −Σ J e·e over pairs of unit vectors, so a positive J favours parallel spins.", "The response is on a k-mesh of 60 points, with 192 empty bands and a smearing of 0.05 eV.", "The Curie–Weiss temperature is much rougher than an ordering temperature, and can have the wrong sign where couplings compete.", "With the same couplings, quantum spins S would have mean-field and Curie–Weiss temperatures (S + 1)/S times as large as these classical ones.", "The remaining notes are on the crystal's structure and ground state.", "A partly filled 5f shell has several states in r²SCAN, and a calculation can end in one that is up to 0.1 eV per atom above the lowest, with another gap and another ranking of the magnetic orders.", "The ground state's moments on neptunium are the spins alone, without the orbital moments that spin–orbit coupling brings. The real moments on neptunium, and their order, may be quite different, or they may vanish.", "With moments on an open 5f shell, the gap in r²SCAN+rVV10 was typically one to two thirds of HSE06's in our tests, both without spin–orbit coupling, which may narrow them.", "With spin–orbit coupling a gap in r²SCAN+rVV10 is usually too narrow, so it needn't be nearer the real one than the gap without.", "r²SCAN+rVV10 can choose the wrong magnetic order, or give one to a crystal that really has none."], "caution": "Some of these results are doubtful; see the notes after them.", "values": {"neel_temperature_K": null}, "structure": {"cell": {"a": 16.539, "b": 4.556, "c": 8.437, "beta": 109.84}, "sites": [["Rb", "4i", 0.1368, 0, 0.5648], ["Li", "4i", 0.3178, 0, 0.0123], ["Np", "2a", 0, 0, 0], ["Te", "4i", 0.1946, 0, 0.1765], ["Te", "4i", 0.4845, 0, 0.2359]], "relaxed_in": "r²SCAN+rVV10", "starting_structure": "a calculated one from the Alexandria database"}, "ground_state": {"method": "r²SCAN+rVV10", "program": "dft", "energy_above_hull_meV_per_atom": 2, "magnetic_order": "antiferromagnetic"}, "notes_on_the_results": {"notes": ["Because of the f moments of Np, none of the figures below is given as a value.", "In this calculation it is an insulator. Its spins are Np 3.05 μB, with what they induce around them. Spin–orbit coupling is left out, and the functional describes the f moments of Np badly, so what follows may be far from the truth.", "The chief couplings in meV, each with the first atom's number of such neighbours and how their spins lie: Np–Np −1.06 (2 at 4.56 Å, opposed), −0.74 (2 at 8.44 Å, opposed), −0.54 (4 at 8.58 Å, half opposed), −1.08 (2 at 9.11 Å, parallel), −0.05 (4 at 9.59 Å, parallel).", "All of one atom's couplings add up to: Np +1.63 meV. In such a sum each counts as positive where it favours this order. The model fades them out between 7 and 14 Å, and each sum is of the faded ones, though the chief couplings are given whole. In the model, parallel spins lie 4.4 meV per spin above this order, with the structure held.", "Cooled in UppASD, the model ends in a spiral or canted state, 1.5 meV per spin below this order. That gain is 64.7% of the cooled state's energy. In that state the Np–Np pairs at 4.56 Å that are opposed in this order have a mean cosine of −0.17, and the Np–Np pairs at 9.11 Å that are parallel in this order have a mean cosine of −0.94.", "In a classical Monte Carlo (UppASD) the cooled state orders at 12 K, against 16 K in mean field. That state isn't the collinear order that was calculated. Couplings from small turns may not hold so far from the calculated order, so they suggest only that turning some spins would lower it. The order's stiffness depends on distant couplings, which fade out of the model between 7 and 14 Å, so the Monte Carlo's figure is rough. The Curie–Weiss temperature is −28 K for these classical spins.", "In our tests this response put near neighbours' couplings up to about 4 meV too far in favour of the order that it started from. With couplings as weak as these, that can decide whether the order is stable, and raise its temperature and its magnons' energies and speeds."]}, "run_times": {"this_property": ["r²SCAN single point (18 atoms, 36 k-points, spin-polarised, light settings): 2.8 min on 16 vCPUs (Intel Xeon).", "r²SCAN single point with exchange couplings (18 atoms, 60 k-points, spin-polarised): 9.1 min on 32 vCPUs (Intel Xeon).", "UppASD, classical Heisenberg Monte Carlo temperature scan with the model's ground state (2 spins and 36 couplings per cell, supercells of some thousands of spins): 26 s on 16 vCPUs (AMD EPYC).", "Together these used 5.7 vCPU-hours."]}}